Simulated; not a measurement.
{"formula": "C13H9CuN3O3S2", "space_group": "P-1", "property": "magnetic ground state among collinear orders", "method": {"name": "r²SCAN+rVV10", "program": "dft", "known_error": "On insulators without a U in our tests, it told rightly whether a magnet has a net moment or is an antiferromagnet in 124 of 135, missed measured ordered moments by 0.4 μB on average, and gave an order to 9 of 22 that really have none. Its competing phases and elements may have used any of our builds. Put on one zero, their energies agreed within 0.13 meV per atom in nine of ten, but about one magnetic run in fifty ended in another state."}, "notes": ["The moments are spins alone, and a site's is that within a sphere whose radius is about 0.4 of its atom's shortest bond.", "A label such as O2 counts that element's sites, in the structure's order.", "r²SCAN binds monovalent Cu in oxides too weakly against divalent Cu and the metal, by about 0.1 eV for each Cu atom in our test against measurement. So it makes Cu₂O unstable against CuO and Cu, though the real one is stable.", "Without a U, the gap in r²SCAN+rVV10 of a compound with moments on an open d shell can be several times too narrow."], "caution": "Some of these results are doubtful; see the notes after them.", "structure": {"cell": {"a": 7.298, "b": 7.444, "c": 12.869, "alpha": 82.4, "beta": 85.68, "gamma": 74.21}, "sites": [["Cu", "2i", 0.1919, 0.0436, 0.1398], ["C", "2i", 0.0167, 0.7226, 0.7192], ["C", "2i", 0.0942, 0.6749, -0.0057], ["C", "2i", 0.0981, 0.6364, 0.8183], ["C", "2i", 0.1825, 0.015, 0.3766], ["C", "2i", 0.213, 0.1069, 0.4589], ["C", "2i", 0.2514, 0.5204, 0.0101], ["C", "2i", 0.2516, 0.478, 0.8288], ["C", "2i", 0.2305, 0.8176, 0.3876], ["C", "2i", 0.2896, 0.004, 0.5508], ["C", "2i", 0.3306, 0.421, 0.9265], ["C", "2i", 0.3088, 0.7161, 0.4794], ["C", "2i", 0.3402, 0.8088, 0.5608], ["C", "2i", 0.3614, 0.9561, 0.922], ["O", "2i", -0.0221, 0.7439, 0.2791], ["O", "2i", 0.2798, 0.769, 0.1913], ["O", "2i", 0.2735, 0.4971, 0.3161], ["N", "2i", 0.0211, 0.7319, 0.9004], ["N", "2i", 0.1046, 0.1147, 0.2827], ["N", "2i", 0.27, 1.001, 0.9979], ["H", "2i", 0.0256, 0.7546, 0.0576], ["H", "2i", 0.0651, 0.6547, 0.6488], ["H", "2i", 0.1839, 0.2588, 0.4484], ["H", "2i", 0.3091, 0.4798, 0.0874], ["H", "2i", 0.3123, 0.0764, 0.6144], ["H", "2i", 0.3085, 0.4028, 0.7619], ["H", "2i", 0.3437, 0.5641, 0.486], ["H", "2i", 0.4071, 0.7285, 0.631], ["H", "2i", 0.4533, 0.3009, 0.9362], ["S", "2i", 0.183, 0.6949, 0.2876], ["S", "2i", 0.4866, 0.8906, 0.8177]], "relaxed_in": "r²SCAN+rVV10", "starting_structure": "a measured one from the Crystallography Open Database"}, "values": {"magnetic_order": "ferromagnetic", "kind_of_order_is_decided_in_this_method": false, "net_moment_μB_per_formula_unit": 1.0, "magnetisation_T": 0.035, "site_moments_μB": {"Cu": 0.65, "O2": 0.04, "N1": 0.06, "N2": 0.06, "N3": 0.03}}, "ground_state": {"method": "r²SCAN+rVV10", "program": "dft", "energy_above_hull_meV_per_atom": 279}, "notes_on_the_results": {"notes": ["The lowest orders that were compared lie within 1 meV per magnetic atom of each other, so in this method the crystal would order only below about 10 K, if at all, unless other pairs of spins couple more strongly.", "The crystal's relaxation moved far from the starting structure.", "Its volume ends 13% smaller and its cell's b ends 13% shorter than in the measured structure from which it began. The calculation leaves out thermal and zero-point expansion.", "The magnetic order is undecided, since the lowest states are too close to rank with confidence. One of them has opposed spins and no net moment, and the values are for another.", "This is the lowest state found from 22 collinear starts. The gap depends on the order: in r²SCAN+rVV10 and on the same k-points, another state, with opposed spins and no net moment, has a gap that is 0.08 eV wider."]}}